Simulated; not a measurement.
{"formula": "CsAg(SeO4)2", "space_group": "C2/m", "property": "orbital make-up of the electronic states", "method": {"name": "r²SCAN, with Löwdin's projections of the states", "program": "our DFT code", "known_error": "In our tests on 61 crystals, our DFT code and VASP agreed within 0.05 eV on a centre and 1 point on a share nine times in ten, but another choice of orbitals often changes a share by 10 to 60% of itself, and typically moves a centre by 0.1 eV, or by 0.3 for an early metal's d and 0.7 for a metal's p."}, "notes": ["Our DFT code projects the states on free atoms' orbitals, made orthogonal by Löwdin's method, and our own script averages over energy, so counts and shares are approximate.", "A shell's centre is the mean energy of the middle 80% of its filled states, over all its element's atoms, and its marks are the means around their 10% and 90% points. Its count includes its share of the bonds, so a formally empty shell has one too.", "What a shell has below the lowest energy that is counted, as in the 2s bands of N, O and F, is left out, so its count can be short.", "Energies are from the valence-band top, and states are counted down to −12 eV, or −17 for Cs 5p. A shell may have gaps between its marks, so its centre is a mean and needn't be a level. Weight in a distant band can pull a mark far out, and the centre too.", "The shares of the highest filled and the lowest empty state are means over any states that are degenerate with them. Those within 0.3 eV can differ, since a flatter band nearby can outweigh that state.", "The rest of the states lies in shells that aren't named, such as most elements' outer s, or in no orbital, as between the atoms. Most metals' empty p shells aren't projected on, so their neighbours' counts and shares take in part of that weight.", "The empty d shell of Cs isn't projected on, so the other atoms' shares take in part of that weight.", "These states are calculated without spin–orbit coupling, which would split Cs 5p and Se 4p.", "The remaining notes are on the crystal's structure and ground state.", "In our tests on oxides and fluorides of Cu or Ag that is beyond divalent, the gap in r²SCAN was typically 45 to 65% narrower than HSE06's, which may itself be too wide."], "values": {"filled_shells": {"Cs 5p": {"electrons_per_atom": 6.0, "centre_eV": -4.85, "lower_mark_eV": -5.5, "upper_mark_eV": -3.8}, "Ag 4d": {"electrons_per_atom": 9.1, "centre_eV": -3.57, "lower_mark_eV": -6.0, "upper_mark_eV": -1.4}, "Se 4p": {"electrons_per_atom": 1.4, "centre_eV": -5.09, "lower_mark_eV": -6.5, "upper_mark_eV": -2.6}, "O 2p": {"electrons_per_atom": 4.8, "centre_eV": -2.15, "lower_mark_eV": -6.1, "upper_mark_eV": -0.3}}, "shares_within_0.3_eV_of_the_valence_band_top_percent": {"O 2p": 93, "Ag 4d": 5, "the rest": 2}, "shares_within_0.3_eV_of_the_conduction_band_bottom_percent": {"O 2p": 60, "Ag 4d": 33, "Se 4p": 2, "the rest": 6}, "shares_of_the_highest_filled_state_percent": {"O 2p": 93, "Ag 4d": 4, "the rest": 2}, "shares_of_the_lowest_empty_state_percent": {"O 2p": 60, "Ag 4d": 32, "Se 4p": 2, "the rest": 6}}, "structure": {"cell": {"a": 10.613, "b": 5.347, "c": 7.909, "beta": 115.18}, "sites": [["Cs", "2a", 0, 0, 0], ["Ag", "2d", 0, 0.5, 0.5], ["Se", "4i", 0.1965, 0, 0.645], ["O", "4i", 0.1792, 0, 0.4327], ["O", "4i", 0.3524, 0, 0.8101], ["O", "8j", 0.114, 0.2468, 0.6916]], "relaxed_in": "r²SCAN", "starting_structure": "a calculated one, made by putting other elements into a structure from the Materials Project or the Crystallography Open Database and relaxing it with the learned potential PET-OMat"}, "ground_state": {"method": "r²SCAN", "program": "our DFT code", "energy_above_hull_meV_per_atom": 31, "magnetic_order": "none"}, "notes_on_the_results": {"notes": ["The highest energy at which Cs 5p holds most of the states is −4.81 eV, with no empty range between that and the next filled states."]}, "run_times": {"this_property": ["Our DFT code, r²SCAN single point with density of states (12 atoms, 6×6×6 k-mesh, 13×13×13 k-mesh for the density of states): 52 s on 16 vCPUs (Intel Xeon)."]}}